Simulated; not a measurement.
{"formula": "CuZn6Ga2", "space_group": "Immm", "property": "relaxed structure and formation energy", "method": {"name": "r²SCAN", "program": "dft", "known_error": "On alloys and other crystals with few anions or none in our tests, it missed measured formation enthalpies by 0.05 eV per atom and volumes by 1.5% on average. Its competing phases and elements may have used any of our builds. Put on one zero, their energies agreed within 0.13 meV per atom in nine of ten, but about one magnetic run in fifty ended in another state."}, "notes": ["A learned potential took the relaxation's first steps, and DFT finished it. No distortion of lower symmetry was looked for, except any that an order of spins or orbitals brings, so the crystal may be unstable against one.", "The hull is built from a list of measured and predicted phases of these elements, in the same method. Most of those were relaxed by a learned potential and then loosely by DFT, which in a few left the potential's cell as it was.", "In our tests the cohesive energies of 22 transition metals missed by 0.4 eV per atom on average, and a compound carries its elements' errors in proportion.", "The states at the Fermi level are averaged over about 0.1 eV.", "A label such as Zn1 counts that element's sites, in the structure's order.", "The formation energy is relative to fcc Cu, hcp Zn and α-Ga.", "Our list of phases has no other structure of this formula, so none was compared."], "values": {"formation_energy_eV_per_atom": 0.05, "energy_above_hull_meV_per_atom": 92, "cohesive_energy_eV_per_atom": 1.99, "band_gap_eV": 0.0, "states_at_fermi_level_per_eV_per_atom": 0.3, "unenhanced_sommerfeld_coefficient_mJ_per_K2_per_mol_of_atoms": 0.7, "density_g_per_cm3": 6.63, "volume_Å3_per_atom": 16.57, "magnetic_order": "none", "dimensions_of_bonding": 3, "is_polar": false, "nearest_neighbours_Å": {"Cu–Zn": 2.43, "Zn–Ga": 2.56}, "neighbours": {"Cu": "8 Zn (4 at 2.43 and 4 at 2.46 Å) [cube]", "Zn1": "2 Cu at 2.46 Å, 2 Ga at 2.59 Å and 6 Zn (1 at 2.71, 4 at 2.85 and 1 at 3.19 Å)", "Zn2": "1 Cu at 2.43 Å, 3 Ga (2 at 2.56 and 1 at 2.57 Å) and 6 Zn at 2.84 to 3.06 Å", "Ga": "8 Zn (4 at 2.56, 2 at 2.57 and 2 at 2.59 Å) [cube]"}, "lowest_mixture_of_other_formulas": [{"formula": "CuZn7", "space_group": "P-6m2", "share_of_atoms": 0.709, "formation_energy_eV_per_atom": -0.048, "structure_is_from": "Alexandria"}, {"formula": "Ga", "share_of_atoms": 0.222}, {"formula": "Cu17Zn35", "space_group": "P1", "share_of_atoms": 0.069, "formation_energy_eV_per_atom": -0.115, "structure_is_from": "the Materials Project"}], "energy_above_that_mixture_meV_per_atom": 92}, "structure": {"cell": {"a": 4.107, "b": 5.899, "c": 12.312}, "sites": [["Cu", "2a", 0, 0, 0], ["Zn", "4h", 0, 0.2701, 0.5], ["Zn", "8l", 0, 0.2407, 0.1604], ["Ga", "4i", 0, 0, 0.3344]], "relaxed_in": "r²SCAN", "before_relaxation": {"source": "a calculated one from the Alexandria database", "space_group": "Immm", "cell": {"a": 4.209, "b": 6.181, "c": 12.071}, "sites": [["Cu", "2a", 0, 0, 0], ["Zn", "4h", 0, 0.2799, 0.5], ["Zn", "8l", 0, 0.2503, 0.1599], ["Ga", "4i", 0, 0, 0.3344]]}}, "notes_on_the_results": {"notes": ["No lower state came from starting with parallel spins."]}, "run_times": {"relaxation_and_ground_state": ["The learned potential PET-MAD, first guess at the structure, which DFT may not use (9 atoms): 13 s on 4 vCPUs (AMD EPYC).", "r²SCAN single point, 5 runs (9 atoms): from 20 s (240 k-points, light settings) to 49 s (648 k-points) on 4 vCPUs (Intel Xeon), summing to 2.8 min.", "r²SCAN relaxation, 2 runs (9 atoms): 16 s (243 k-points, 13 steps) and 17 s (648 k-points, 7 steps) on 16 vCPUs.", "r²SCAN single point with band energies (9 atoms, 320 k-points, bands at 249 k-points): 12 s on 16 vCPUs (AMD EPYC).", "Together these used 24 vCPU-minutes."]}}